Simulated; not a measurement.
{"formula": "Sr2RhN", "space_group": "P4/mmm", "property": "orbital make-up of the electronic states", "method": {"name": "r²SCAN+rVV10, with Löwdin's projections of the states", "program": "our DFT code", "known_error": "In our tests on 61 crystals, our DFT code and VASP agreed within 0.05 eV on a centre and 1 point on a share nine times in ten, but another choice of orbitals often changes a share by 10 to 60% of itself, and typically moves a centre by 0.1 eV, or by 0.3 for an early metal's d and 0.7 for a metal's p."}, "notes": ["Our DFT code projects the states on free atoms' orbitals, made orthogonal by Löwdin's method, and our own script averages over energy, so counts and shares are approximate.", "A shell's centre is the mean energy of the middle 80% of its filled states, over all its element's atoms, and its marks are the means around their 10% and 90% points. Its count includes its share of the bonds, so a formally empty shell has one too.", "What a shell has below the lowest energy that is counted, as in the 2s bands of N, O and F, is left out, so its count can be short.", "Energies are from the Fermi level, and states are counted down to −12 eV. A shell may have gaps between its marks, so its centre is a mean and needn't be a level. Weight in a distant band can pull a mark far out, and the centre too.", "Densities of states are of both spins, and are converged to about 5%, except beside narrow peaks and in dips. Those at the Fermi level are averaged over about 0.1 eV, so beside a steep edge they take in its tail.", "The rest of the states lies in shells that aren't named, such as most elements' outer s, or in no orbital, as between the atoms. Most metals' empty p shells aren't projected on, so their neighbours' counts and shares take in part of that weight.", "The empty d shell of Sr is projected on for the shares, and not for the counts.", "The d shell of Sr is wide enough to take in part of the neighbours' states, so its weight at the Fermi level can be too high."], "structure": {"cell": {"a": 5.315, "c": 3.792}, "sites": [["Sr", "2e", 0, 0.5, 0.5], ["Rh", "1a", 0, 0, 0], ["N", "1b", 0, 0, 0.5]], "relaxed_in": "r²SCAN+rVV10", "starting_structure": "a calculated one from the Alexandria database"}, "values": {"filled_shells": {"Rh 4d": {"electrons_per_atom": 8.1, "centre_eV": -2.74, "lower_mark_eV": -5.5, "upper_mark_eV": -1.5}, "N 2p": {"electrons_per_atom": 4.3, "centre_eV": -4.4, "lower_mark_eV": -6.5, "upper_mark_eV": -1.5}}, "states_at_the_fermi_level_per_eV_per_atom": 0.46, "mean_states_per_eV_per_atom_in_ranges_from_the_fermi_level": {"−1.5 to 0 eV": 0.44, "−0.3 to 0 eV": 0.53, "0 to 0.3 eV": 0.45, "0 to 1.5 eV": 0.54}, "shares_at_the_fermi_level_percent": {"Sr 4d": 52, "Rh 4d": 21, "N 2p": 11, "the rest": 16}, "states_at_the_fermi_level_per_eV_per_atom_of_its_element": {"Sr 4d": 0.48, "Rh 4d": 0.39, "N 2p": 0.2}}, "ground_state": {"method": "r²SCAN+rVV10", "program": "our DFT code", "energy_above_hull_meV_per_atom": null, "magnetic_order": "antiferromagnetic"}, "notes_on_the_results": {"notes": ["Within 1.5 eV of the Fermi level the density of states, per eV and atom and averaged over about 0.1 eV, is highest (0.80) at the upper end of that range. Within 1.5 eV of the Fermi level it is lowest (0.26) at the lower end of that range.", "The remaining notes are on the crystal's structure and ground state.", "The spin density's absolute value adds up to 0.44 μB per formula unit, and the moments within atomic spheres, without their signs, to 0.09. Before it's relaxed, this state lies 2.4 meV per atom below the one without spin, and 2.4 on a finer k-mesh. DFT often gives a metal weak moments that the real one lacks, so this one's may not be real.", "The energy above the hull has no value, since the competing phases weren't searched for spins that no one atom holds, which could lower them too. The crystal's state without spin lies at least 37 meV per atom above the hull, by our list of measured and predicted phases in the same method, and perhaps much more."]}, "run_times": {"this_property": ["Our DFT code, r²SCAN+rVV10 single point with density of states, 2 runs (8 atoms, 245 k-points, 1,521-point k-mesh for the density of states, spin-polarised): 80 s to 1.7 min each on 4 vCPUs (Intel Xeon).", "Our DFT code, r²SCAN+rVV10 single point with density of states, 2 runs (8 atoms, 245 k-points, 1,521-point k-mesh for the density of states, spin-polarised): 58 s to 2.7 min each on 16 vCPUs (Intel Xeon).", "Together these used 71 vCPU-minutes.", "Of these, the runs added for the analysis of the shells (methods run: r²SCAN+rVV10) used 49 vCPU-minutes.", "Of these, the runs added for the analysis of the Fermi level (methods run: r²SCAN+rVV10) used 22 vCPU-minutes.", "A calculation may also rest on runs that weren't added for it."]}}